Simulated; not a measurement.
{"material": "amorphous In₁₆As₇Se₅₅Te₂₂", "nominal_atomic_percent": {"As": 7.0, "In": 16.0, "Se": 55.0, "Te": 22.0}, "how_its_cells_were_made": "A learned potential (a NEP) cooled 6 melts of about 101 atoms (starting temperature 1200 K) at 0.7 K/ps, under 0.3 GPa, and another, PET-MAD, annealed them. VASP, in r²SCAN+rVV10 without spin, then relaxed each glass's atoms and volume at 0 K. The melts were cooled under a load, which was chosen to bring six trial glasses near their measured densities. So fast a quench leaves more disorder than a real glass has, and the composition may really crystallise or unmix.", "remarks": ["Some of these results are doubtful; see the notes after them."], "cell": "Number 5 of 5. One cell's values scatter about the glass's.", "atoms_in_the_cell": {"As": 7, "In": 17, "Se": 57, "Te": 23}, "structure": {"method": "A learned potential's quench, last relaxed in r²SCAN+rVV10 by our DFT code.", "cubic_cell_side_angstrom": 14.705, "positions_angstrom": {"As": [[3.33, 3.89, 9.87], [6.65, 8.87, 6.14], [6.44, 13.58, 10.52], [9.05, 4.96, 11.96], [8.44, 14.32, 4.32], [8.56, 1.45, 12.06], [12.73, 10.02, 12.89]], "In": [[2.34, 13.47, 8.81], [1.38, 9.69, 14.49], [4.7, 9.35, 1.21], [1.07, 10.26, 10.64], [8.68, 8.49, 11.39], [4.29, 10.73, 8.51], [2.92, 6.0, 0.96], [10.63, 3.37, 3.46], [11.12, 11.83, 4.18], [7.83, 6.11, 4.07], [6.85, 11.91, 2.46], [3.01, 12.6, 1.42], [7.41, 11.36, 13.41], [7.03, 2.62, 6.19], [5.5, 5.67, 8.02], [14.64, 6.96, 12.35], [5.53, 14.08, 7.2]], "Se": [[7.89, 3.49, 3.83], [10.55, 3.76, 6.14], [10.82, 14.44, 4.08], [1.68, 1.24, 8.38], [2.98, 0.43, 0.87], [10.17, 3.02, 11.04], [4.57, 1.59, 5.99], [0.51, 11.74, 1.61], [11.54, 9.64, 5.5], [8.17, 0.28, 6.63], [3.69, 11.08, 14.12], [14.68, 11.58, 12.82], [6.77, 12.14, 8.62], [12.42, 0.78, 12.84], [4.55, 5.85, 10.45], [10.59, 12.71, 7.42], [2.18, 8.29, 12.28], [3.31, 11.82, 10.69], [0.8, 5.12, 14.26], [3.49, 12.4, 6.63], [9.26, 7.96, 2.88], [4.63, 8.03, 5.15], [5.53, 7.13, 3.15], [8.25, 11.94, 4.67], [5.84, 8.64, 8.38], [11.27, 6.1, 12.5], [14.2, 4.79, 10.87], [2.27, 8.35, 1.97], [2.07, 8.89, 8.5], [13.3, 8.86, 10.82], [6.4, 13.74, 13.82], [13.66, 8.42, 14.48], [13.99, 12.4, 5.11], [4.81, 0.38, 9.55], [13.07, 2.28, 3.58], [6.43, 9.66, 11.78], [10.8, 5.29, 1.61], [2.53, 3.83, 12.14], [8.66, 6.32, 10.01], [12.65, 0.85, 9.42], [11.2, 11.07, 1.66], [4.76, 3.61, 3.05], [9.93, 1.81, 1.16], [7.36, 9.92, 0.91], [14.67, 12.19, 8.89], [7.19, 3.71, 8.43], [8.44, 0.15, 10.05], [14.32, 5.39, 1.64], [2.48, 4.26, 2.82], [0.43, 7.09, 5.39], [0.9, 14.17, 4.56], [10.28, 8.03, 13.42], [3.38, 4.94, 6.64], [7.76, 6.76, 6.59], [9.54, 10.82, 10.34], [4.44, 11.37, 3.25], [7.28, 14.18, 1.27]], "Te": [[7.1, 5.73, 0.33], [4.88, 7.06, 13.94], [11.58, 10.84, 8.88], [12.37, 14.62, 7.1], [13.38, 13.51, 10.86], [0.54, 1.41, 6.09], [3.01, 14.61, 13.04], [6.49, 3.1, 11.78], [6.07, 3.23, 14.53], [12.1, 5.5, 9.57], [12.83, 6.04, 5.36], [11.73, 8.25, 3.38], [1.15, 1.67, 12.16], [4.64, 1.11, 3.44], [14.07, 2.79, 1.4], [1.48, 5.11, 8.4], [10.61, 13.39, 0.76], [0.15, 9.21, 6.86], [10.02, 12.36, 12.76], [12.9, 3.9, 7.29], [0.64, 10.54, 3.92], [11.32, 3.44, 14.66], [13.25, 14.42, 0.23]]}}, "density": {"method": "The volume that VASP's r²SCAN+rVV10 gave after the learned potential's quench.", "known_error": "It was about 4% under the measured density in 32 chalcogenide glasses and films.", "g_per_cm3": 5.18}, "thermal_conductivity": {"method": "Calculated by the harmonic theory of Allen and Feldman, in r²SCAN+rVV10 without spin, by our plane-wave PAW DFT code. That relaxed the cell's atoms again at its volume, to 0.003 eV/Å, and found its force constants by perturbation theory, at 300 eV and Γ. They were interpolated to 4×4×4 wavevectors. The long-ranged forces of the Born charges are left out in this cell, where the filled and empty levels at that k-point, which may be a defect's, lie within 0.5 eV, and the levels there are smeared by 0.05 eV. A mode's diffusivity sums its couplings to the others by the heat flux, and we gave that sum's delta function a Gaussian's standard deviation of 0.32 meV, which is four spacings of the lower half of the modes. The modes have Bose–Einstein statistics, and the structure is frozen at every temperature. Anharmonicity, the long free paths of sound waves, any electrons' heat and a film's interfaces are left out.", "known_error": "It usually reads low, and it failed its check on changes. For about 35 chalcogenide glasses and films at room temperature, it gave a median of about 0.75 of the measured value, and 0.6 to 1.15 for eight in ten. Most bulk selenides read about 0.7, as did Ge₂Sb₂Te₅, the best-measured film, while one laboratory's films and two Te-rich glasses mostly read high. It followed the changes among bulk Ge–Ga–Se glasses, but among like tellurides it did worse than assuming none. Other temperatures are unchecked, and many such glasses soften or crystallise below 600 K.", "at_300_k_w_per_m_k": 0.147, "along_x_y_and_z_at_300_k_w_per_m_k": [0.137, 0.158, 0.145], "by_temperature_w_per_m_k": {"100 K": 0.136, "150 K": 0.142, "200 K": 0.145, "250 K": 0.146, "300 K": 0.147, "400 K": 0.147, "500 K": 0.148, "600 K": 0.148}}, "notes_on_the_results": {"remarks": ["1 of the 6 melts ended with crystallites or stacked layers, and is left out."]}, "run_times": ["r²SCAN+rVV10 relaxation, perturbation theory and Allen–Feldman sums in our DFT code (104 atoms): 3,166 s on 16 vCPUs (AMD EPYC)."]}